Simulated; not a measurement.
{"formula": "Pt2ZnIn", "space_group": "P4/mmm", "property": "optical response and colour of a metal", "method": {"name": "r²SCAN", "program": "dft", "known_error": "In our tests on 21 metals, its reflectance near 633 nm missed the measured one by 4 percentage points in the median, but by 19 to 28 in copper, TiN and AuAl₂, and in an earlier test by 38 in VN."}, "notes": ["The spectrum is that of independent particles, without local fields or spin–orbit coupling. The free electrons' damping isn't calculated, but taken as 0.1 eV. The transitions between bands are smeared by 0.1 eV, and their lifetimes, which would smooth peaks and dips, are left out.", "A reflectance is a flat surface's at normal incidence, and the colour is that of its mirror reflection in daylight. They and ε are means over polarisations. The film is free-standing and has that mean ε, and the sunlight is AM1.5G. The sphere is far smaller than the wavelength, and a value for a range is a mean over photon energy. The dip is the lowest clear local minimum from 390 to 750 nm, and its place is only rough.", "The lowest plasmon is taken as the first energy at which ε₁ rises through zero with an ε₂ under 2, or under 5 if that zero is sharp. The strongest peak of energy loss can lie far higher. Over 8 eV ε₁ often grazes zero, so the plasmon can be many eV wide, and another zero could have counted. Its energy hasn't been tested against measurement."], "structure": {"cell": {"a": 2.963, "c": 7.206}, "sites": [["Pt", "2g", 0, 0, 0.2288], ["Zn", "1c", 0.5, 0.5, 0], ["In", "1d", 0.5, 0.5, 0.5]], "relaxed_in": "r²SCAN", "starting_structure": "a guess, made by putting other elements into a known structure and scaling its cell"}, "values": {"unscreened_plasma_energy_of_free_electrons_eV": 6.52, "least_unscreened_plasma_energy_over_polarisations_eV": 5.89, "polarisation_of_plasmon_and_onset": "along c", "lowest_plasmon_eV": 14.04, "interband_onset_eV": null, "reflectance_percent": {"450 nm": 47, "550 nm": 42, "633 nm": 50, "650 nm": 53}, "permittivity_at_633_nm": {"ε1": -3.0, "ε2": 9.3}, "dip_in_reflectance": {"wavelength_nm": 560, "reflectance_percent": 42}, "interband_ε2": {"0.5 eV": 56, "0.75 eV": 24, "1 eV": 23, "1.25 eV": 17, "1.5 eV": 13, "2 eV": 8.8, "3 eV": 13, "5 eV": 7.2}, "plasmonic_quality_−ε1/ε2_at_633_nm": 0.32, "colour_CIELAB": {"L*": 72, "a*": 6, "b*": -3, "C*": 6}, "sunlight_absorbed_by_an_opaque_piece_percent": 37, "daylight_through_a_10_nm_film_percent": 38, "width_of_hyperbolic_range_eV": 0.0, "absorption_of_a_small_sphere_in_water_um2_per_um3": {"400 to 700 nm": 18, "700 to 1350 nm": 6.7}, "mean_interband_ε2_from_800_to_2500_nm": 23}, "ground_state": {"method": "r²SCAN", "program": "dft", "energy_above_hull_meV_per_atom": 107, "magnetic_order": "none"}, "notes_on_the_results": {"notes": ["The free electrons' plasma energy is 6.52 eV (5.9 across c and 7.6 along c). The plasmon is given for light polarised along c, where the crystal conducts best. That polarisation's ε₁ first rises through zero at 4.43 eV, but with an ε₂ of 5.8 that is too damped to count as a plasmon. The lowest zero that is sharp, or has little loss, is the plasmon at 14.04 eV.", "Up to 8 eV, the mean ε₂ of the transitions between bands has local peaks of 14 at 2.8 eV and 9.3 at 5.6 eV. For light polarised along c, the ε₂ of the transitions between bands is already over 1 at 0.3 eV, the lowest energy that is looked at, so no onset is given. A clear window, in which it stays under 1 just above the plasmon, is looked for only where the plasmon lies under 5 eV.", "At 633 nm, by axis, ε is 0.37 + 9.7i across c and −9.8 + 8.6i along c. Depending on the polarisation, it reflects 41% across c and 69% along c, a contrast of 28 points.", "Between 0.5 and 5 eV, a small sphere of it in water absorbs with its most prominent peak at 2.08 eV, where its cross-section for each volume is 19 μm² per μm³ and ε is −5.5 + 8.8i for the polarisation that absorbs most. By 5 eV that cross-section has risen further, to 52. The sphere's plasmon needs ε₁ near −3.5 and a small ε₂.", "From 1.94 eV to 3.29 eV, ε₁ is negative for one polarisation and positive for another, and that is the widest of several such stretches. But to count as hyperbolic it has to be larger in size than ε₂ in both, and no such range is 0.05 eV wide. Within that stretch it comes nearest at 2.17 eV, where ε is 2.9 + 10i across c and −2.8 + 10i along c."]}, "run_times": {"this_property": ["r²SCAN single point with independent-particle optics (4 atoms, 968 k-points, 484-point k-mesh for the optics, 62 bands, k·p interpolation between the k-points): 42 s on 4 vCPUs (AMD EPYC)."]}}